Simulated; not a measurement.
{"step": "Al(C2H5)2(acac)* → Al(C2H5)2* + acac*", "abbreviations": {"acac": "acetylacetonate, C5H7O2"}, "face": "RuAl(100)", "about": "Part of a network of reactions for the thermal atomic layer deposition of RuAl on itself. The slab was cut from the crystal at rev-vdW-DF2's lattice (a = 2.993 Å), and is 8.8 Å thick, with its lowest 57% of atoms held and Al outermost. In rev-vdW-DF2 it had the lowest surface energy of 8 endings of 5 low-index faces that aren't polar, each in its smallest cell, at chemical potentials midway between those of the film's equilibria with its two neighbouring solids. In rev-vdW-DF2's tests of this slab with Cl, CO and an adatom, a finer k-mesh than the energies' moved an energy of adsorption by up to 0.02 eV (0.9%), a wider cell (where the site was the same) by 0.02 eV (0.9%), and more held layers by 0.02 eV (1.2%), where the percentages are of those energies' mean size.", "method": "Plane-wave PAW DFT in our DFT code. rev-vdW-DF2 made the structures and vibrations, from starts that learned potentials proposed, and r²SCAN+rVV10, optB88-vdW and RPBE are single points on those structures. optB88-vdW is close kin to rev-vdW-DF2, so their agreement shows little, and RPBE has no dispersion, so it binds large fragments too weakly. A star marks what is adsorbed. Each fragment is alone in its cell on a clean face, where a film that grows is crowded and rough. Energies are electronic, with no zero-point energy unless they say so. The slab is Al72Ru54, with its lowest 72 atoms held, in a cell of 1.61 nm² by 27.5 Å, with a dipole correction. Its k-mesh is 2×2 shifted for structures and 3×3 for energies, which are extrapolated from a Gaussian smearing of 0.2 eV. Each energy had a search for lower electronic states. rev-vdW-DF2's also tested for a magnet, and the other methods have spin only where it found one. Wavenumbers are with the slab held still, so by the reduced mass the stretch of a bond to one of its atoms is too low, by up to about half where that atom is much the lighter. Reactants and products are each at their lowest found, and apart, from runs that aren't among those timed here. Free molecules and solids were relaxed in rev-vdW-DF2 too, in cells and meshes of their own, and each method has one cutoff for them and the slab. Atoms count as bonded within 1.22 times the sum of their covalent radii plus 0.1 Å, and hollows of different stacking aren't told apart.", "search": "The learned potential PET-MAD began 64 scans, and refined the lowest, which it also tried at 24 other places. Another learned potential climbed from 32 copies of the lowest tops. DFT tried 1 of the lowest paths, and a lower one may exist. Moves between sites and conformers are taken to be faster than the step. One calculator jumped between all these structures, which is the likely cause of any warning on its trajectory's energy.", "known_errors": ["Against 15 barriers of small molecules on Ru, Rh, Ir and NiAl, derived from measurements (three are those of functionals that match molecular beams, one of them RPBE), the mean absolute error was 0.41 eV (46% of the mean size) in rev-vdW-DF2, 0.50 (55%) in r²SCAN+rVV10, 0.35 (39%) in optB88-vdW and 0.16 (18%) in RPBE. On average rev-vdW-DF2 put the 7 from the gas 0.56 eV (77%) too low, the 5 splittings on the surface 0.29 eV (31%) too low and the 3 recombinations 0.28 eV (22%) too high. In rev-vdW-DF2, 29 differences between them of over 0.2 eV (0.87 on average) were 58% off, and 86% had the right sign. So rev-vdW-DF2 missed our pass mark (0.2 eV and 25%, with differences under 50% off and 85% right in sign). RPBE met it. Trends between faces are barely tested. No measured case had a halogen, a precursor or a large ligand, or was on Mo or a silicide.", "In all 26 whole reactions that were checked against tabulated enthalpies (of metal halides, carbonyls and RuO₄), all four methods put the way from the gaseous precursor to the film too far uphill, by a mean 1.6 to 1.9 eV a molecule (47% to 57% of the mean size). Their spread doesn't show this error, and how it's shared among the steps is unknown.", "A random 162 steps were searched again on PET-MAD alone, about three times as hard and from another seed. In rev-vdW-DF2 its top was over 0.1 eV lower (about 14% of a typical barrier) in 24, and that much higher in 11. Only 10 of the lower ones were converged saddles that lead to the products, and those were at most 0.5 eV lower.", "As a test of the program alone, VASP made r²SCAN+rVV10 single points on the same structures for 1099 steps of smaller fragments without spin. Its barriers differed from our DFT code's by a mean 0.004 eV (0.6% of their mean size), and by at most 0.03."], "outcome": "On the lowest proposed path DFT couldn't converge this step's saddle, so the barrier is only an estimate, which may be too high or too low. The top is no stationary point: DFT relaxed it with its reacting coordinates held where PET-MAD's path was highest, and with springs on any other bond within the adsorbate that was about to part. ", "reaction_energy_eV": {"rev-vdW-DF2": 1.58, "r²SCAN+rVV10": 1.78, "optB88-vdW": 1.66, "RPBE": 1.24, "range": "0.54 eV, 35% of their mean size (0.20 eV without RPBE)", "signs": "agree"}, "in_rev-vdW-DF2": {"apart": {"Al(C2H5)2(acac)*": "C to 1 Al (×2); O to 1 Al (×2)", "Al(C2H5)2*": "Al to 4 Al and 1 Ru; C to 1 Al", "acac*": "O to 1 Al (×2); C to 1 Al (×2)"}, "at_the_top": {"bonds_to_the_slab_Å": {"Al1–Al(s)": [2.59], "C20–Al(s)": [2.12], "O21–Al(s)": [1.78], "O29–Al(s)": [1.8]}, "own_bonds_Å": {"Al1–C2": 1.98, "C2–C5": 1.53, "Al1–C9": 2.03, "C9–C12": 1.53, "C16–C20": 1.53, "C20–O21": 1.44, "C20–C22": 1.49, "C22–C24": 1.39, "C24–C25": 1.51, "C24–O29": 1.34}, "bader_charge_e": -2.72, "bader_charges_e": {"Al1": 1.15, "C2": -0.65, "C5": 0.02, "C9": -0.63, "C12": 0.03, "C16": 0.03, "C20": -0.02, "O21": -1.31, "C22": -0.18, "C24": 0.53, "C25": 0.02, "O29": -1.35}, "work_function_eV": {"clean": 3.39, "with_it": 3.87}, "largest_move_of_a_slab_atom_Å": 0.23, "wavenumbers_cm-1": "16i 33 55 60 66 78 89 91 99 125 148 152 161 177 202 207 208 228 240 245 273 292 325 335 379 445 453 496 534 545 554 594 605 654 791 833 852 883 888 913 924 940 972 984 992 1001 1006 1044 1138 1151 1158 1173 1175 1210 1327 1338 1341 1349 1361 1373 1384 1403 1408 1410 1422 1431 1436 1447 1460 1514 2739 2827 2885 2885 2886 2893 2903 2926 2930 2940 2950 2956 2980 2986 2999 3017 3031"}}, "notes": ["Whatever has over nine atoms other than H is in a wider cell than the rest. Each energy is taken against its own cell's clean slab.", "No barrier was sought between the gas and its adsorbed state."], "run_times": ["a search for a fragment's poses with the learned potential PET-MAD (155 atoms): 1,486 s on 16 vCPUs (AMD EPYC).", "a search for a step's saddles with the learned potential PET-MAD (155 atoms): 6,325 s on 16 vCPUs (AMD EPYC).", "rev-vdW-DF2 search for a saddle and its ends in our DFT code, with the learned potential PET-MAD choosing the steps (155 atoms): 3,113 s on 16 vCPUs (AMD EPYC).", "rev-vdW-DF2 relaxation of a slab in our DFT code (126 atoms): 84 s on 16 vCPUs (AMD EPYC).", "rev-vdW-DF2 single point on a slab in our DFT code, with a search for lower electronic states, 3 runs (126 to 155 atoms): 52 to 442 s each on 16 vCPUs (AMD EPYC).", "r²SCAN+rVV10 single point on a slab in our DFT code, with a search for lower electronic states, 2 runs (126 to 155 atoms): 311 to 325 s each on 16 vCPUs (AMD EPYC).", "optB88-vdW single point on a slab in our DFT code, with a search for lower electronic states, 2 runs (126 to 155 atoms): 91 to 234 s each on 16 vCPUs (AMD EPYC, Intel Xeon).", "RPBE single point on a slab in our DFT code, with a search for lower electronic states, 2 runs (126 to 155 atoms): 63 to 72 s each on 16 vCPUs (AMD EPYC).", "searches for saddles and their ends with a learned potential, and not DFT (155 atoms): 29 s on one shared H100.", "rev-vdW-DF2 force constants of an adsorbate by finite differences in our DFT code, 5 runs (155 atoms): 1,386 to 2,417 s each on 16 vCPUs (AMD EPYC, Intel Xeon)."]}